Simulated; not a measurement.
{"formula": "NiScAlO4", "space_group": "Imma", "property": "refractive index and optical absorption", "method": {"name": "r²SCAN+U by independent particles, moved to HSE06's gap, without excitons, local fields, phonons or spin–orbit coupling", "program": "dft", "known_error": "We have no test on magnets, and in our tests on 54 other crystals with direct gaps over 1.2 eV, it missed the refractive index measured below the gap by 3% on average."}, "notes": ["In a magnet one shift for all transitions is crude, and those within an ion's own shell, which colour many such crystals, are missing.", "The onsets share the error of HSE06's gap. In our tests on 44 magnetic insulators of 3d metals, HSE06 missed the measured gap, mostly an edge of absorption, by 0.7 eV on average, and was usually too wide.", "The remaining notes are on the crystal's structure and ground state.", "In our tests on oxides of divalent Mn or Ni, the gap in r²SCAN with a U was mostly too narrow, by up to 1.8 eV.", "r²SCAN+U can choose the wrong magnetic order, or give one to a crystal that really has none."], "values": {"refractive_index_at_long_wavelengths": 1.9, "electronic_permittivity": 3.62, "refractive_index_at_589_nm": 1.93, "refractive_index_at_589_nm_by_polarisation": {"along a": 1.92, "along b": 1.94, "along c": 1.94}, "birefringence_at_long_wavelengths": 0.026, "birefringence_at_589_nm": 0.028, "abbe_number": 43, "onset_of_direct_absorption_at_1_per_μm_eV": 5.43, "onset_above_band_gap_eV": 0.54, "onset_of_direct_absorption_at_10_per_μm_eV": 5.71, "direct_absorption_at_589_nm_per_μm": 0, "efficiency_of_an_ideal_solar_cell_0.5_μm_thick_by_direct_absorption_percent": 0.0}, "structure": {"cell": {"a": 5.846, "b": 6.02, "c": 8.288}, "sites": [["Ni", "4c", 0.25, 0.25, 0.25], ["Sc", "4a", 0, 0, 0], ["Al", "4e", 0, 0.25, 0.626], ["O", "8h", 0, 0.0015, 0.7474], ["O", "8i", 0.2487, 0.25, 0.999]], "relaxed_in": "r²SCAN+U (U = 2.4 eV on Ni)", "starting_structure": "a calculated one from the Alexandria database"}, "ground_state": {"method": "r²SCAN+U", "program": "dft", "energy_above_hull_meV_per_atom": 55, "magnetic_order": "antiferromagnetic"}, "notes_on_the_results": {"notes": ["Every transition is moved up by 1.24 eV, which makes the least direct gap 4.90 eV, as in HSE06. That is also its band gap.", "The transition across r²SCAN+U's least direct gap is forbidden or nearly so: its Kane energy 2|p|²/m is under 0.01 eV. The first transition at that point whose mean Kane energy is 1 eV or more lies 1.84 eV higher.", "Direct absorption that is under 1 per μm, but can still matter in a thick piece, begins at the least direct gap of 4.90 eV.", "Some polarisation reaches 1 per μm at 5.26 eV, and at 5.47 eV all of them do, a spread of 0.21 eV. By axis, it is first reached at 5.26 eV along a, 5.46 eV along b and 5.43 eV along c. In between, the strongest absorption falls back to 0.93 per μm, at 5.42 eV.", "Up to 12 eV, the mean ε₂, smoothed by 0.1 eV, has peaks of 2.1 at 6.3 eV, 3.8 at 8.4 eV and 4.8 at 10.1 eV."]}, "run_times": {"this_property": ["HSE06 single point with band energies (28 atoms, 24 k-points, bands at 5 k-points, spin-polarised): 52 s on 16 vCPUs (AMD EPYC).", "r²SCAN+U single point with independent-particle optics (28 atoms, 144 k-points, 72-point k-mesh for the optics, 222 bands, k·p interpolation between the k-points, spin-polarised): 2.0 min on 16 vCPUs (AMD EPYC).", "r²SCAN+U single point with independent-particle optics (28 atoms, 144 k-points, 1 k-point for the optics, 84 empty bands, spin-polarised): 56 s on 16 vCPUs (AMD EPYC).", "Together these used 61 vCPU-minutes."]}}